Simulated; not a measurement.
{"material": "amorphous SiO₂/largely crystalline HfO₂ with an oxide layer of 50% Ge and 50% Mo", "family": "dipole layers between amorphous silica and largely crystalline hafnia", "design": {"dopant": "Mo", "codopant": "Ge", "share": 50}, "added_cations_1e14_per_cm2": {"Ge": 3.63, "Mo": 3.63}, "method": "Learned potentials made this structure. NEP89 quenched the two films, and PET-MAD relaxed them, and then, with every mass set to 25 u, melted the middle of the stack at 5000 K, held it at 3200 K for 4.5 ps, cooled it to 1400 K in 9 ps and then to 100 K, and relaxed it. r²SCAN at 500 eV (PAW, Γ point, dipole correction) then relaxed it for up to 12 steps, towards 0.12 eV/Å. Atoms tagged 0 stayed where the potentials put them, and those tagged 2 moved as one body. The undoped stacks' and crystalline oxides' values were calculated beforehand in the DFT code, with the same PAW files. A threshold shift is the vacuum step of a blank, which is the same stack with a layer of HfO₂, less this stack's.", "check_against_measurements": "This method missed its check: for six elements, differences between mean shifts were 0.32 V off, where 0.25 was allowed and predicting no change gives 0.44. That supports a large change's direction, and not its size. The other quantities are unchecked. No measured shift was compared for Ge. No measured shift was compared for Mo.", "limits": "There is no silicon channel, gate metal or fixed charge, and the layer was put at the interface by hand. The potentials have no explicit long-range electrostatics. PET-MAD's energies favour large dipoles more than r²SCAN's do, so it probably exaggerates differences between layers. The slab's free faces can set its gap. The melt's height is fixed by an assumed volume for each oxide, which the added thickness mostly repeats.", "note": "This is one small glass. Its step scatters from glass to glass by 0.6 to 1.2 V, depending on the layer, so only the mean of many is a prediction. A state's shares are as the DFT code divides it among the atoms, and another division would give other shares.", "zero_of_the_shifts": "The blank only adds HfO₂ to HfO₂, which should shift nothing, yet its vacuum step lies 0.26 ± 0.05 V from that of the stack with no layer, for an unknown cause. So the zero of these shifts is unsure by about that much, and those from the blank were mostly more negative than the measured ones.", "threshold_shift_of_all_cells_V": {"mean": -0.362, "standard_error": 0.067, "cells": 127, "mean_from_the_stack_with_no_layer": -0.097}, "r2SCAN": {"vacuum_step_hafnia_less_silica_eV": -0.847, "slab_gap_eV": 1.711, "highest_filled_state_shares": {"Si": 0.0, "O": 0.94, "Hf": 0.06, "Mo": 0.0, "Ge": 0.0}, "lowest_empty_state_shares": {"Si": 0.0, "O": 0.37, "Hf": 0.0, "Mo": 0.6, "Ge": 0.01}, "threshold_shift_V": -0.571, "largest_force_left_eV_per_angstrom": 0.115, "dopants": {"Ge": {"effective_coordination_number": 3.97, "oxygen_bond_angstrom": 1.744, "share_of_its_oxygens_on_Si": 0.62, "share_of_its_oxygens_on_Hf": 0.06}, "Mo": {"effective_coordination_number": 4.29, "oxygen_bond_angstrom": 1.82, "share_of_its_oxygens_on_Si": 0.21, "share_of_its_oxygens_on_Hf": 0.26}}, "Si_O_Si_bridges": 39, "oxygens_on_one_Si": 18, "O_O_bonds": 0}, "structure_from_the_learned_potentials": {"cell_angstrom": [10.5, 10.5, 30.0], "elements": "Si O O Si Si Si Si O O Si Si O Si O O O O O O Si O O Si O O O O Si O Si O Si O O O O O O Si O O O Si O Si O Si Si O Si O Si Si O O Si O O O O O O O Si O Si O O O O O O O O O Hf Hf Hf O O O Hf O Hf O Hf O Hf Hf Hf O O O Hf O O Hf Hf O O Hf Hf O O O Hf O O Hf O O Hf O O O O O Hf Hf O O Hf O O Hf O O Hf Hf O O O O O O O O O O O Hf O O O O O O O O Mo O O O O O O O Mo Ge O O Ge O Mo Ge O O O O Mo Ge O", "tags": "0001100000110101011101100110010111110111010011111000110111100100101010101212122222122221221121121121212111221112112121221122122221112112112111221111111111111111111111111111", "positions_angstrom": [[0.76, 0.581, 5.954], [4.452, 4.374, 8.12], [8.65, 3.185, 6.843], [3.803, 3.661, 12.303], [9.857, 5.445, 10.242], [4.683, 7.5, 6.653], [5.706, 1.906, 6.046], [0.191, 9.733, 6.66], [2.17, 0.05, 5.301], [8.631, 1.666, 6.254], [6.079, 7.074, 10.537], [4.481, 7.32, 10.407], [9.533, 9.768, 7.803], [7.865, 6.984, 13.481], [4.379, 6.017, 6.04], [0.714, 4.782, 10.816], [1.183, 1.844, 6.879], [2.697, 10.436, 12.067], [8.77, 5.436, 11.459], [9.314, 10.302, 12.266], [5.341, 3.475, 5.782], [5.97, 10.273, 9.297], [7.604, 5.682, 12.561], [3.704, 10.429, 7.556], [3.813, 7.754, 8.009], [5.381, 10.5, 11.776], [10.118, 7.036, 9.895], [9.352, 4.511, 7.447], [2.787, 3.875, 6.143], [1.58, 5.024, 16.024], [4.206, 8.718, 5.663], [6.052, 3.27, 17.629], [10.344, 9.668, 9.18], [7.434, 4.401, 13.577], [6.054, 4.207, 16.215], [8.028, 0.115, 11.257], [7.197, 1.58, 5.503], [6.775, 8.427, 11.069], [3.227, 4.372, 9.232], [6.272, 5.926, 11.663], [8.646, 0.603, 7.496], [3.839, 4.093, 10.727], [1.56, 3.396, 7.09], [2.054, 3.38, 8.636], [3.175, 7.345, 9.431], [3.191, 5.151, 16.215], [0.335, 8.5, 10.196], [3.987, 0.755, 11.493], [1.956, 8.279, 9.985], [7.62, 7.162, 7.802], [9.89, 1.242, 5.26], [4.726, 0.668, 8.586], [6.578, 10.004, 10.803], [4.107, 2.096, 12.36], [8.622, 8.436, 7.799], [1.696, 7.358, 14.065], [6.96, 6.692, 9.22], [3.86, 1.122, 9.896], [2.325, 3.899, 12.891], [9.582, 4.357, 9.043], [0.354, 4.46, 6.811], [1.416, 6.64, 12.626], [4.675, 0.869, 5.326], [4.265, 4.461, 6.495], [9.998, 1.223, 12.721], [3.661, 10.243, 5.931], [2.59, 5.857, 9.258], [8.454, 5.859, 7.218], [10.343, 9.2, 11.588], [5.608, 1.663, 7.663], [1.129, 8.887, 14.027], [6.298, 7.531, 6.915], [2.294, 4.888, 20.826], [6.564, 1.506, 24.737], [7.655, 7.921, 20.459], [5.126, 1.505, 23.212], [6.277, 1.079, 19.345], [10.382, 5.0, 23.207], [6.238, 10.254, 22.925], [9.009, 4.999, 24.675], [3.713, 6.76, 22.732], [10.376, 1.504, 23.208], [6.093, 1.973, 14.579], [5.124, 8.506, 23.217], [3.711, 10.258, 22.729], [7.712, 10.253, 24.309], [8.971, 3.245, 22.724], [3.05, 6.782, 20.759], [7.714, 6.752, 24.31], [7.715, 3.25, 24.307], [2.124, 10.454, 18.974], [5.735, 1.724, 17.278], [3.753, 8.51, 24.689], [0.791, 4.729, 19.31], [7.945, 8.06, 16.084], [8.964, 6.755, 22.725], [3.494, 10.34, 20.564], [8.834, 10.326, 20.564], [1.312, 8.505, 24.736], [10.095, 4.89, 21.132], [2.462, 6.755, 24.314], [8.492, 3.482, 20.515], [6.247, 3.253, 22.916], [10.239, 1.342, 21.156], [4.848, 10.244, 19.241], [3.6, 3.345, 20.536], [0.998, 3.252, 22.916], [6.57, 5.001, 24.737], [0.949, 1.55, 19.571], [10.175, 10.447, 19.052], [9.266, 2.213, 15.195], [2.463, 3.252, 24.311], [5.098, 9.848, 16.686], [2.325, 8.666, 20.693], [0.991, 6.754, 22.923], [4.889, 8.127, 21.102], [0.989, 10.256, 22.923], [9.246, 6.745, 20.611], [2.459, 10.256, 24.313], [9.005, 8.504, 24.68], [7.53, 5.277, 20.796], [6.112, 6.677, 20.245], [3.754, 1.505, 24.686], [3.72, 3.251, 22.728], [4.656, 5.738, 17.37], [6.239, 6.755, 22.926], [1.318, 5.002, 24.737], [10.376, 8.505, 23.209], [5.131, 5.002, 23.213], [9.159, 5.647, 18.876], [7.7, 1.61, 20.803], [10.149, 8.631, 20.965], [8.961, 10.255, 22.723], [4.844, 5.134, 21.087], [2.453, 1.601, 20.945], [6.565, 8.504, 24.74], [7.54, 10.186, 19.106], [4.977, 1.721, 20.936], [1.312, 1.508, 24.738], [7.214, 3.105, 18.735], [0.878, 8.797, 19.156], [2.604, 8.411, 17.065], [3.758, 5.003, 24.682], [9.005, 1.499, 24.682], [4.123, 6.639, 19.028], [10.035, 3.084, 19.235], [10.2, 4.045, 13.258], [0.932, 5.224, 17.445], [4.77, 4.311, 13.452], [6.208, 0.414, 15.645], [6.681, 6.409, 18.163], [2.159, 3.168, 19.022], [3.574, 10.14, 14.779], [1.096, 3.608, 15.356], [1.062, 6.292, 15.097], [1.04, 6.778, 19.751], [7.743, 0.333, 16.25], [3.871, 8.616, 15.924], [7.798, 8.45, 14.406], [8.875, 5.61, 16.274], [5.088, 7.321, 16.153], [2.165, 10.284, 13.736], [1.428, 1.186, 14.448], [8.478, 6.749, 17.433], [6.089, 3.723, 14.436], [9.776, 7.924, 18.042], [3.266, 7.583, 14.423], [8.852, 9.602, 13.662], [6.324, 9.516, 14.403], [0.075, 2.461, 14.199], [1.01, 4.94, 12.492], [4.813, 3.956, 18.452]]}, "structure_after_r2SCAN": {"cell_angstrom": [10.5, 10.5, 30.0], "elements": "Si O O Si Si Si Si O O Si Si O Si O O O O O O Si O O Si O O O O Si O Si O Si O O O O O O Si O O O Si O Si O Si Si O Si O Si Si O O Si O O O O O O O Si O Si O O O O O O O O O Hf Hf Hf O O O Hf O Hf O Hf O Hf Hf Hf O O O Hf O O Hf Hf O O Hf Hf O O O Hf O O Hf O O Hf O O O O O Hf Hf O O Hf O O Hf O O Hf Hf O O O O O O O O O O O Hf O O O O O O O O Mo O O O O O O O Mo Ge O O Ge O Mo Ge O O O O Mo Ge O", "tags": "0001100000110101011101100110010111110111010011111000110111100100101010101212122222122221221121121121212111221112112121221122122221112112112111221111111111111111111111111111", "positions_angstrom": [[0.76, 0.581, 5.954], [4.452, 4.374, 8.12], [8.65, 3.185, 6.843], [3.821, 3.659, 12.253], [9.957, 5.414, 10.211], [4.683, 7.5, 6.653], [5.706, 1.906, 6.046], [0.191, 9.733, 6.66], [2.17, 0.05, 5.301], [8.631, 1.666, 6.254], [6.094, 7.093, 10.582], [4.49, 7.241, 10.412], [9.533, 9.768, 7.803], [8.11, 6.844, 13.377], [4.379, 6.017, 6.04], [0.81, 4.724, 10.768], [1.183, 1.844, 6.879], [2.826, 10.189, 12.034], [8.872, 5.332, 11.4], [9.354, 10.233, 12.22], [5.341, 3.475, 5.782], [5.947, 10.266, 9.315], [7.715, 5.567, 12.491], [3.704, 10.429, 7.556], [3.813, 7.754, 8.009], [5.447, 10.792, 11.77], [10.183, 7.002, 9.853], [9.352, 4.511, 7.447], [2.787, 3.875, 6.143], [1.905, 4.794, 15.813], [4.206, 8.718, 5.663], [6.189, 2.9, 17.421], [10.358, 9.646, 9.169], [7.605, 4.251, 13.459], [6.288, 3.859, 16.032], [8.068, 0.067, 11.22], [7.197, 1.58, 5.503], [6.633, 8.489, 11.179], [3.233, 4.356, 9.223], [6.364, 5.912, 11.655], [8.646, 0.603, 7.496], [3.9, 4.023, 10.667], [1.56, 3.396, 7.09], [2.054, 3.38, 8.636], [3.2, 7.318, 9.429], [3.516, 4.825, 15.881], [0.38, 8.47, 10.167], [3.922, 0.754, 11.469], [1.995, 8.271, 9.958], [7.62, 7.162, 7.802], [9.89, 1.242, 5.26], [4.726, 0.668, 8.586], [6.559, 10.065, 10.836], [3.602, 2.069, 12.331], [8.622, 8.436, 7.799], [1.805, 7.269, 13.931], [6.992, 6.782, 9.256], [3.823, 1.108, 9.869], [2.592, 4.417, 12.94], [9.582, 4.357, 9.043], [0.354, 4.46, 6.811], [1.152, 6.717, 12.538], [4.675, 0.869, 5.326], [4.265, 4.461, 6.495], [10.053, 1.146, 12.656], [3.661, 10.243, 5.931], [2.599, 5.84, 9.246], [8.454, 5.859, 7.218], [10.401, 9.152, 11.563], [5.608, 1.663, 7.663], [1.271, 8.794, 14.135], [6.298, 7.531, 6.915], [2.436, 4.46, 20.551], [6.685, 1.045, 24.487], [7.835, 7.462, 20.181], [5.247, 1.044, 22.962], [6.373, 0.627, 19.078], [10.502, 4.539, 22.957], [6.359, 9.793, 22.675], [9.13, 4.538, 24.426], [3.833, 6.299, 22.482], [10.497, 1.043, 22.958], [6.238, 1.701, 14.349], [5.244, 8.045, 22.967], [3.831, 9.797, 22.479], [7.832, 9.792, 24.059], [9.091, 2.784, 22.474], [3.219, 6.351, 20.514], [7.835, 6.292, 24.06], [7.835, 2.789, 24.057], [2.232, 10.008, 18.726], [5.758, 1.379, 17.035], [3.873, 8.049, 24.439], [0.957, 4.305, 19.038], [8.076, 7.853, 15.966], [9.085, 6.294, 22.475], [3.596, 9.932, 20.319], [8.912, 9.864, 20.314], [1.433, 8.044, 24.486], [10.241, 4.402, 20.864], [2.582, 6.294, 24.064], [8.668, 2.956, 20.296], [6.368, 2.792, 22.666], [10.289, 0.985, 20.883], [4.955, 9.795, 19.009], [3.728, 2.916, 20.287], [1.118, 2.791, 22.666], [6.69, 4.54, 24.487], [1.055, 1.125, 19.309], [10.277, 10.008, 18.847], [9.412, 2.097, 15.17], [2.584, 2.791, 24.061], [5.344, 9.454, 16.521], [2.483, 8.223, 20.464], [1.111, 6.293, 22.673], [5.055, 7.64, 20.861], [1.109, 9.795, 22.673], [9.416, 6.265, 20.388], [2.58, 9.795, 24.063], [9.125, 8.044, 24.43], [7.717, 4.791, 20.479], [6.288, 6.215, 19.987], [3.875, 1.044, 24.436], [3.84, 2.79, 22.478], [4.921, 5.449, 17.11], [6.36, 6.294, 22.676], [1.438, 4.541, 24.487], [10.496, 8.044, 22.959], [5.251, 4.541, 22.963], [9.365, 5.313, 18.548], [7.766, 1.125, 20.563], [10.266, 8.194, 20.732], [9.081, 9.794, 22.473], [4.984, 4.681, 20.838], [2.53, 1.179, 20.698], [6.685, 8.043, 24.49], [7.64, 9.741, 18.833], [5.066, 1.27, 20.674], [1.432, 1.047, 24.488], [7.359, 2.636, 18.489], [0.988, 8.373, 18.974], [3.016, 7.906, 16.708], [3.879, 4.542, 24.432], [9.125, 1.038, 24.432], [4.303, 6.238, 18.78], [10.168, 2.681, 18.926], [10.376, 3.872, 13.153], [1.339, 5.001, 17.272], [5.033, 4.028, 13.245], [6.27, 0.142, 15.431], [6.866, 6.05, 17.894], [2.306, 2.724, 18.754], [3.823, 10.008, 14.692], [1.308, 3.403, 15.2], [1.372, 6.085, 14.941], [1.112, 6.352, 19.587], [7.833, 0.102, 15.971], [4.224, 8.253, 15.565], [7.922, 8.28, 14.305], [9.118, 5.408, 15.921], [5.39, 6.901, 15.695], [2.358, 10.125, 13.737], [1.535, 1.013, 14.36], [8.712, 6.447, 17.166], [6.3, 3.446, 14.261], [10.089, 7.565, 17.657], [3.429, 7.485, 13.982], [8.909, 9.523, 13.611], [6.371, 9.2, 14.197], [0.193, 2.298, 14.12], [1.043, 4.97, 12.45], [4.982, 3.642, 18.214]]}, "run_times": ["melt and quench of 2 cells with the learned potential PET-MAD, 64 runs (172 atoms): 2,213 to 8,244 s each on 4 vCPUs (AMD EPYC, Intel Xeon).", "r²SCAN relaxation, 128 runs (172 atoms): 115 to 1,035 s each on 16 vCPUs (AMD EPYC, Intel Xeon).", "HSE06 single point, 4 runs (172 atoms): 483 to 725 s each on 16 vCPUs (AMD EPYC, Intel Xeon)."]}